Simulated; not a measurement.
{"formula": "Yb(OH)2Cl", "space_group": "P2_1/m", "property": "lattice thermal conductivity", "of": {"temperature_K": 300}, "method": {"name": "the phonons' Boltzmann equation with three-phonon, four-phonon and isotope scattering but none by spins, and wave-like tunnelling between branches, on forces from r²SCAN+rVV10", "program": "The DFT code, phono3py 4.13 and FourPhonon 1.3, with our own scripts for the force constants", "known_error": "In our test of r²SCAN+rVV10 near 300 K on 14 crystals of layers or chains, and none of molecules, it was typically a factor of 1.4 from the measured value, and mostly too high. None of those was a metal or a magnet, or held hydrogen."}, "notes": ["The conductivity is a mean over directions, for the perfect lattice as it is at 0 K, whether or not that survives to this temperature.", "The force constants were fitted to the forces in 118 randomly displaced supercells, with Born charges found by perturbation theory with PBEsol+U, on the crystal as relaxed in that, with a U of 5.4 eV on Yb.", "Across weak bonds the value is the least sure: in three layered crystals, other random supercells moved it by 11 to 24%, and the ratio of the best direction to the worst by up to 37%.", "The forces are those of the antiferromagnetic state that was calculated, at 0 K. Heat that the spins carry is left out, and so is their scattering of phonons. That scattering would lower the lattice's part, above all where the spins are disordered. In our test at 300 K, MnF₂, MnO and MnTe, and NiO and Fe₂O₃ with a U, came out at 0.7 to 1.4 times their measured conductivities, but Cr₂O₃ at 3.4 times.", "The strongest bonds set the cubic forces' share, which says little of a loosely held atom.", "The carriers' medians are weighted by the heat that each mode carries, and that of the free path needn't be the product of the other two. These medians follow whichever modes still carry the heat, so more scattering can raise them.", "The carriers' speed along a direction is only its part that way, and the figures that name no direction are of the mean.", "Branches are counted from the lowest at each wavevector.", "The phonons' mesh has 637 wavevectors, and a listed mode's share of the heat is that of all its equivalent wavevectors together. The modes nearest Γ also stand for the longer waves that the mesh misses, so their shares, and those of the lowest frequencies, depend on the mesh.", "Tunnelling between branches is in the conductivity, and is left out of the shares of the heat and of the medians.", "Hydrogen's zero-point motion is large, and its effect on the force constants is left out. In our test, r²SCAN gave LiH 1.5 times its measured conductivity, and NaH 3 times a pressed pellet's.", "The heat capacity and the diffusivity too are the vibrations' alone.", "Wavevectors q are in the reciprocal axes of the conventional cell.", "The values leave out spin–orbit coupling.", "The remaining notes are on the crystal's structure and ground state.", "r²SCAN binds trivalent Yb too weakly, by about 0.6 eV for each Yb atom beyond its usual error, and divalent YbCl₂ by 0.4, in our tests against measurement. It also puts Yb's filled 4f levels too high, which narrows the gap of a compound of divalent Yb or closes it.", "Beside the open 4f shell of trivalent Ce, Eu or Yb, the gap in r²SCAN+rVV10 usually opens at the 4f levels, and was 4 to 8 times too narrow in our tests on five oxides.", "r²SCAN+rVV10 can choose the wrong magnetic order, or give one to a crystal that really has none."], "caution": "Some of these results are doubtful; see the notes after them.", "structure": {"cell": {"a": 6.097, "b": 3.532, "c": 6.545, "beta": 105.83}, "sites": [["Yb", "2e", 0.2162, 0.25, 0.3903], ["O", "2e", 0.0492, 0.25, 0.6628], ["O", "2e", 0.6062, 0.25, 0.4104], ["H", "2e", 0.1424, 0.25, 0.8087], ["H", "2e", 0.6257, 0.25, 0.2683], ["Cl", "2e", 0.7269, 0.25, 0.925]], "relaxed_in": "r²SCAN+rVV10", "starting_structure": "a measured one from the Crystallography Open Database"}, "values": {"conductivity_W_per_m_K": 5.0, "conductivity_by_axis_W_per_m_K": {"a": 4.7, "b": 7.6, "c": 3.1}, "principal_conductivities_W_per_m_K": [2.7, 4.8, 7.6], "isotopically_pure_conductivity_W_per_m_K": 5.1, "conductivity_in_100_nm_grains_W_per_m_K": 3.6, "conductivity_by_axis_within_one_100_nm_grain_W_per_m_K": {"a": 3.4, "b": 5.8, "c": 1.9}, "frequency_below_which_heat_is_carried_in_100_nm_grains_cm-1": {"50%": 73, "90%": 167}, "percent_of_heat_by_the_lowest_three_branches_in_100_nm_grains": 62, "lattice_thermal_diffusivity_mm2_per_s": 2.1, "isochoric_heat_capacity_MJ_per_m3_K": 2.43, "heat_carriers": {"median_free_path_nm": 24, "median_speed_km_per_s": 2.2, "median_lifetime_ps": 9.9, "percent_of_heat_capacity_that_carries_half_the_heat": 1.3}, "heat_carriers_along_the_best_direction": {"median_speed_km_per_s": 1.8, "median_lifetime_ps": 6.3, "percent_of_heat_capacity_that_carries_half_the_heat": 1.6}, "heat_carriers_along_the_worst_direction": {"median_speed_km_per_s": 1.7, "median_lifetime_ps": 20, "percent_of_heat_capacity_that_carries_half_the_heat": 0.2}, "frequency_below_which_heat_is_carried_cm-1": {"50%": 54, "90%": 156}, "percent_of_heat_by_frequency_cm-1": {"0 to 25": 11, "25 to 50": 35, "50 to 75": 18, "75 to 100": 9, "100 to 125": 10, "125 to 150": 6, "150 to 175": 5, "175 to 200": 1, "200 to 225": 0, "over 225": 5}, "percent_of_heat_by_branch": {"1": 22, "2": 22, "3": 29, "4": 5, "5": 5, "6": 3, "7 to 36": 14}, "modes_that_carry_the_most_heat": [{"branch": 3, "at": "q = (0, 1/13, 0)", "equivalent_wavevectors": 2, "frequency_cm-1": 38, "speed_km_per_s": 5.1, "lifetime_ps": 50, "percent_of_heat": 4.8}, {"branch": 3, "at": "q = (1/7, 0, 0)", "equivalent_wavevectors": 2, "frequency_cm-1": 33, "speed_km_per_s": 4.1, "lifetime_ps": 40, "percent_of_heat": 2.7}, {"branch": 3, "at": "q = (0, 0, 1/7)", "equivalent_wavevectors": 2, "frequency_cm-1": 30, "speed_km_per_s": 3.7, "lifetime_ps": 45, "percent_of_heat": 2.3}, {"branch": 1, "at": "q = (0, 0, 1/7)", "equivalent_wavevectors": 2, "frequency_cm-1": 14, "speed_km_per_s": 2.0, "lifetime_ps": 140, "percent_of_heat": 2.2}, {"branch": 3, "at": "q = (1/7, 1/13, 0)", "equivalent_wavevectors": 4, "frequency_cm-1": 52, "speed_km_per_s": 4.5, "lifetime_ps": 14, "percent_of_heat": 1.9}, {"branch": 3, "at": "q = (1/7, 0, −1/7)", "equivalent_wavevectors": 2, "frequency_cm-1": 41, "speed_km_per_s": 4.1, "lifetime_ps": 27, "percent_of_heat": 1.8}, {"branch": 3, "at": "q = (0, 1/13, 1/7)", "equivalent_wavevectors": 4, "frequency_cm-1": 45, "speed_km_per_s": 4.2, "lifetime_ps": 15, "percent_of_heat": 1.7}, {"branch": 1, "at": "q = (1/7, 0, −1/7)", "equivalent_wavevectors": 2, "frequency_cm-1": 21, "speed_km_per_s": 2.8, "lifetime_ps": 58, "percent_of_heat": 1.7}], "heat_capacity_weighted_anharmonic_linewidth_percent_of_frequency": 5.6, "that_linewidth_without_four_phonon_scattering_percent": 1.7, "cubic_forces_at_classical_thermal_displacements_percent_of_harmonic": 18, "four_phonon_percent_of_heat_carrying_phonons_scattering": 9, "tunnelling_percent_of_conductivity": 6}, "ground_state": {"method": "r²SCAN+rVV10", "program": "dft", "energy_above_hull_meV_per_atom": 0, "magnetic_order": "antiferromagnetic"}, "notes_on_the_results": {"notes": ["The direction of the lowest principal value lies 12° from the normal to a and b.", "The conductivity would be 14% higher without four-phonon scattering, and 2% lower in the relaxation-time approximation.", "Our own correction for the longest sound waves, which phono3py's mesh samples poorly, gives 13% of the conductivity.", "The grains' walls are taken to scatter every phonon. The conductivity in grains includes 0.30 W/(m K) of tunnelling, which was calculated again with the walls' scattering added to the modes' widths. The values by axis within one grain include tunnelling.", "Tunnelling isn't calculated again for the mean values without four-phonon scattering and with one isotope of each element, but is held at 0.30 W/(m K).", "By the fitted force constants, the lowest optical mode at Γ is 103 cm⁻¹, moving the atoms mostly along c, with 92% of its kinetic energy on Yb; and the lowest mode of the waves that double the cell, at q = (0, 0, 1/2), is 33 cm⁻¹, moving the atoms mostly along a, with 83% of its kinetic energy on Yb and 13% on O. Under 40 cm⁻¹ the fit can be off by tens of cm⁻¹, and can hide a weak instability. A mode can be low because its atoms are heavy, so these shares needn't show which atom is held most loosely.", "At 300 K its phonons are strongly damped. Heat then also shifts their frequencies, which is left out, and can change the value by a third or more.", "The widths and the four-phonon share may be too high, and the conductivity too low, since the crystal has stiff bonds, with phonons up to 3710 cm⁻¹, and where such bonds swing, as in a molecular ion, this method can overstate four-phonon scattering.", "The fitted force constants give no imaginary phonon.", "Its harmonic spectrum, by frozen waves, isn't settled, since shifts of the atoms by about 0.003 Å changed the energy or the moments by more than harmonic forces allow. So its stability isn't known, and the same may have spoilt the numbers here."]}, "run_times": {"this_property": ["Drawing of randomly displaced supercells: 2 s on 4 vCPUs (AMD EPYC).", "r²SCAN+rVV10 single point, 122 runs (spin-polarised): from 15 s (36 atoms, 18 k-points) to 81 s (60 atoms, 32 k-points) on 16 vCPUs (AMD EPYC), summing to 64 min.", "PBEsol+U single point, 4 runs (12 atoms, spin-polarised): from 9 s (36 k-points, light settings) to 35 s (72 k-points) on 4 vCPUs (AMD EPYC), summing to 72 s.", "PBEsol+U search for the lowest filling of the orbitals, 2 runs (12 atoms, 16 k-points, spin-polarised, light settings): 6 to 24 s each on 4 vCPUs (AMD EPYC).", "PBEsol+U relaxation, 2 runs (12 atoms, spin-polarised): 43 s (294 k-points, 2 steps) and 72 s (72 k-points, 12 steps) on 16 vCPUs (AMD EPYC).", "PBEsol+U single point with band energies, 2 runs (12 atoms, 294 k-points, spin-polarised): 22 s (bands at 138 k-points) and 25 s (bands at 10 k-points) on 16 vCPUs (AMD EPYC).", "PBEsol+U DFPT permittivity and Born charges with their ground state (12 atoms, 160 k-points, 640-point k-mesh for the field's response in a reduced basis, 896-point k-mesh for the sum of the electric susceptibility, spin-polarised): 3.6 min on 16 vCPUs (AMD EPYC).", "phono3py and FourPhonon, phonon Boltzmann transport with three-phonon scattering and randomly sampled four-phonon processes, after a fit of force constants to given forces (12 atoms, 637 three-phonon q-points): 3.9 min on 16 vCPUs (Intel Xeon).", "Together these used 20 vCPU-hours."]}}